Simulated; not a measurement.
{"material": "amorphous SiO₂/largely crystalline HfO₂ with an oxide layer of 75% P and 25% Ti", "family": "dipole layers between amorphous silica and largely crystalline hafnia", "design": {"dopant": "P", "codopant": "Ti", "share": 25}, "added_cations_1e14_per_cm2": {"P": 5.44, "Ti": 1.81}, "method": "Learned potentials made this structure. NEP89 quenched the two films, and PET-MAD relaxed them, and then, with every mass set to 25 u, melted the middle of the stack at 5000 K, held it at 3200 K for 4.5 ps, cooled it to 1400 K in 9 ps and then to 100 K, and relaxed it. r²SCAN at 500 eV (PAW, Γ point, dipole correction) then relaxed it for up to 12 steps, towards 0.12 eV/Å. Atoms tagged 0 stayed where the potentials put them, and those tagged 2 moved as one body. The undoped stacks' and crystalline oxides' values were calculated beforehand in the DFT code, with the same PAW files. A threshold shift is the vacuum step of a blank, which is the same stack with a layer of HfO₂, less this stack's. Each film's order is measured by the strongest Bragg peak of its outermost 12 cations, which is 1 in a perfect crystal. With only that many atoms, even a glass has a sizeable peak by chance. They are mostly atoms that are held during the melt, so either film can be less ordered nearer the layer. A cell counts only if a chain of bonds to oxygen joins the silica to the hafnia. By our own rule, a bond is within 1.25 times the sum of two covalent radii, or 3.1 Å for Ag, Cd, Hg, Tl, Pb, Bi and Po. This test wasn't applied to the blank's cells, or to those of the check against measurements. In trials with P alone, no chain of bonds joined the silica to the hafnia in 3 of 16 cells. The shift of such a cell is that of two separate faces with the oxide between them, and not of a bonded gate stack.", "check_against_measurements": "This method missed its check: for six elements, differences between mean shifts were 0.32 V off, where 0.25 was allowed and predicting no change gives 0.44. That supports a large change's direction, and not its size. The other quantities are unchecked. No measured shift was compared for P. Measured with Ti alone, in other stacks: about +0.25 V for 1 nm of its oxide (Maeng et al., Applied Physics Letters 96, 082905, 2010).", "limits": "There is no silicon channel, gate metal or fixed charge, and the layer was put at the interface by hand. The potentials have no explicit long-range electrostatics. PET-MAD's energies favour large dipoles more than r²SCAN's do, so it probably exaggerates differences between layers. The slab's free faces can set its gap. The melt's height is fixed by an assumed volume for each oxide, which the added thickness mostly repeats.", "zero_of_the_shifts": "The blank only adds HfO₂ to HfO₂, which should shift nothing, yet its vacuum step lies 0.26 ± 0.05 V from that of the stack with no layer, for an unknown cause. So the zero of these shifts is unsure by about that much, and those from the blank were mostly more negative than the measured ones.", "threshold_shift_of_all_cells_V": {"mean": -0.419, "standard_error": 0.09, "cells": 112, "mean_from_the_stack_with_no_layer": -0.178}, "r2SCAN": {"vacuum_step_hafnia_less_silica_eV": -1.624, "slab_gap_eV": 3.194, "highest_filled_state_shares": {"Si": 0.0, "O": 0.93, "Hf": 0.02, "P": 0.05, "Ti": 0.0}, "lowest_empty_state_shares": {"Si": 0.0, "O": 0.21, "Hf": 0.02, "P": 0.01, "Ti": 0.76}, "threshold_shift_V": -0.217, "largest_force_left_eV_per_angstrom": 0.103, "dopants": {"P": {"effective_coordination_number": 3.89, "oxygen_bond_angstrom": 1.537, "share_of_its_oxygens_on_Si": 0.17, "share_of_its_oxygens_on_Hf": 0.52}, "Ti": {"effective_coordination_number": 4.54, "oxygen_bond_angstrom": 1.888, "share_of_its_oxygens_on_Si": 0.1, "share_of_its_oxygens_on_Hf": 0.5}}, "strongest_Bragg_peak_of_the_outermost": {"Hf": 1.0, "Si": 0.5}, "fewest_bonds_to_cut_to_part_the_films": 3, "Si_O_Si_bridges": 45, "oxygens_on_one_Si": 6, "O_O_bonds": 0}, "structure_from_the_learned_potentials": {"cell_angstrom": [10.5, 10.5, 30.0], "elements": "Si O O O O Si Si O O O Si O Si O O Si Si O Si Si O O O O O O O Si O O Si O O O O O O O Si O Si Si O O Si O Si O O O O Si O O O O Si O O O Si O O Si O O Si O O Si Si Si O O O O Hf O O Hf Hf O O O O O Hf O O O O O Hf O O O Hf O O O O O O Hf O O Hf Hf Hf O O O O O Hf O O Hf Hf Hf O O Hf O O Hf O O O O Hf Hf O O Hf O Hf O Hf Hf O Hf Hf O O O O O P O O O O Ti O O P O O O Ti O O P O P P O P O O", "tags": "111110100100100011010101010011010011110010011010100100100001111001011011112111211211121112121122212211112122121221111112222221212122112222122222111111111111111111111111111", "positions_angstrom": [[8.365, 1.628, 14.422], [6.975, 7.927, 12.159], [2.148, 8.392, 11.194], [8.628, 9.84, 12.434], [8.433, 4.847, 12.757], [1.683, 9.349, 5.897], [9.172, 6.897, 9.541], [3.358, 4.165, 8.493], [4.925, 0.256, 5.655], [8.776, 8.221, 10.365], [9.61, 0.079, 6.081], [5.833, 0.377, 8.121], [3.409, 2.026, 11.446], [0.012, 7.313, 8.773], [5.95, 8.423, 5.325], [5.747, 9.278, 8.391], [8.287, 2.03, 10.021], [2.389, 3.216, 11.91], [7.364, 8.308, 6.169], [6.161, 1.326, 12.193], [2.105, 6.207, 7.74], [8.555, 0.187, 15.2], [8.967, 1.576, 5.903], [9.555, 1.641, 13.277], [4.511, 8.769, 7.446], [5.677, 8.942, 9.952], [7.072, 8.589, 7.753], [4.584, 9.181, 5.852], [6.922, 1.591, 10.76], [2.944, 0.489, 11.719], [1.116, 0.447, 8.202], [4.822, 2.222, 12.186], [8.209, 4.13, 6.594], [3.106, 8.949, 5.174], [9.505, 7.319, 12.83], [0.53, 4.981, 12.716], [8.754, 3.452, 10.675], [5.753, 10.261, 12.233], [8.014, 2.541, 6.825], [8.266, 6.064, 8.494], [8.524, 8.303, 11.98], [0.682, 6.831, 7.369], [0.907, 7.991, 6.29], [0.599, 10.242, 12.183], [5.736, 8.797, 11.577], [1.533, 2.036, 8.187], [9.705, 0.513, 12.121], [8.243, 2.182, 8.397], [1.561, 5.015, 10.18], [2.145, 10.183, 7.209], [6.48, 2.259, 6.418], [1.814, 9.973, 11.167], [10.131, 0.107, 7.639], [10.202, 5.732, 6.713], [7.018, 1.709, 13.508], [7.892, 6.78, 6.0], [8.597, 5.654, 6.944], [3.987, 2.076, 7.227], [8.492, 9.428, 5.762], [9.288, 5.767, 10.718], [1.833, 4.738, 11.782], [3.599, 6.59, 9.841], [9.456, 1.057, 10.594], [5.31, 1.259, 6.859], [0.48, 10.253, 5.203], [3.593, 2.028, 9.839], [3.064, 2.584, 8.425], [1.357, 10.349, 9.668], [4.484, 7.93, 12.048], [2.675, 5.5, 9.06], [3.263, 7.208, 11.321], [9.726, 5.757, 13.228], [3.574, 7.826, 20.812], [2.245, 10.227, 18.942], [1.919, 9.271, 23.012], [8.768, 9.843, 17.929], [7.29, 9.426, 19.392], [6.366, 3.528, 17.608], [8.918, 9.271, 23.011], [5.33, 7.015, 17.266], [4.012, 9.371, 19.526], [3.67, 8.945, 24.825], [3.658, 5.247, 21.202], [0.247, 2.576, 21.089], [0.363, 10.229, 20.968], [1.915, 1.298, 22.811], [1.769, 6.808, 17.621], [0.187, 5.602, 21.22], [8.917, 8.194, 19.922], [5.418, 4.02, 23.011], [8.088, 5.562, 16.76], [8.919, 4.023, 23.014], [5.22, 6.42, 20.768], [6.084, 10.267, 15.711], [3.668, 1.252, 24.765], [0.168, 6.504, 24.776], [3.67, 10.384, 23.294], [3.432, 10.25, 15.23], [7.169, 6.503, 24.77], [1.92, 4.023, 23.009], [5.87, 8.055, 19.795], [7.187, 10.5, 21.134], [3.718, 0.36, 21.047], [5.714, 1.494, 20.76], [0.171, 3.693, 24.824], [3.656, 7.621, 18.126], [5.418, 7.799, 24.401], [0.168, 10.386, 23.295], [8.416, 3.5, 17.442], [7.167, 3.693, 24.826], [6.744, 8.41, 17.5], [0.168, 8.947, 24.824], [8.916, 1.299, 22.814], [8.822, 4.61, 19.462], [2.009, 6.405, 20.686], [3.902, 3.849, 17.393], [4.84, 2.984, 19.546], [8.855, 2.859, 20.544], [8.933, 6.292, 20.609], [8.918, 7.799, 24.402], [8.92, 6.55, 22.817], [3.67, 6.503, 24.773], [5.418, 2.548, 24.4], [5.416, 1.298, 22.814], [0.168, 1.253, 24.767], [1.623, 1.287, 20.631], [7.167, 8.944, 24.825], [4.184, 9.96, 17.384], [5.416, 6.546, 22.817], [9.74, 5.739, 14.867], [8.919, 2.548, 24.4], [1.918, 7.8, 24.405], [0.168, 1.076, 18.768], [7.102, 5.736, 21.183], [0.169, 5.138, 23.302], [5.42, 9.27, 23.009], [3.67, 5.137, 23.3], [7.169, 1.252, 24.772], [0.098, 9.46, 19.093], [7.169, 5.135, 23.299], [1.917, 6.55, 22.82], [1.919, 2.548, 24.397], [7.17, 10.386, 23.298], [3.668, 3.694, 24.825], [2.827, 5.945, 12.238], [4.766, 8.16, 15.674], [1.076, 7.769, 19.454], [8.263, 2.091, 18.85], [5.121, 3.888, 18.372], [10.29, 6.618, 17.113], [5.298, 5.405, 18.83], [8.424, 2.727, 15.6], [1.136, 8.995, 17.052], [2.325, 10.308, 16.89], [5.098, 5.491, 15.977], [7.046, 2.82, 21.28], [3.781, 4.651, 15.937], [1.58, 1.487, 16.745], [2.648, 5.684, 16.204], [5.637, 0.139, 19.215], [7.894, 9.455, 16.312], [8.606, 7.821, 15.672], [2.055, 2.542, 18.992], [0.955, 2.184, 17.994], [2.021, 5.468, 18.96], [4.699, 9.676, 15.905], [8.138, 4.777, 11.201], [6.76, 5.051, 10.826], [9.15, 6.449, 16.126], [0.021, 3.287, 17.55], [3.562, 3.703, 14.861]]}, "structure_after_r2SCAN": {"cell_angstrom": [10.5, 10.5, 30.0], "elements": "Si O O O O Si Si O O O Si O Si O O Si Si O Si Si O O O O O O O Si O O Si O O O O O O O Si O Si Si O O Si O Si O O O O Si O O O O Si O O O Si O O Si O O Si O O Si Si Si O O O O Hf O O Hf Hf O O O O O Hf O O O O O Hf O O O Hf O O O O O O Hf O O Hf Hf Hf O O O O O Hf O O Hf Hf Hf O O Hf O O Hf O O O O Hf Hf O O Hf O Hf O Hf Hf O Hf Hf O O O O O P O O O O Ti O O P O O O Ti O O P O P P O P O O", "tags": "111110100100100011010101010011010011110010011010100100100001111001011011112111211211121112121122212211112122121221111112222221212122112222122222111111111111111111111111111", "positions_angstrom": [[8.279, 1.608, 14.3], [6.931, 7.904, 12.139], [2.124, 8.371, 11.182], [8.559, 9.825, 12.389], [8.29, 4.85, 12.689], [1.683, 9.349, 5.897], [9.169, 6.887, 9.532], [3.358, 4.165, 8.493], [4.925, 0.256, 5.655], [8.75, 8.207, 10.345], [9.61, 0.079, 6.081], [5.833, 0.377, 8.121], [3.34, 2.009, 11.423], [0.012, 7.313, 8.773], [5.95, 8.423, 5.325], [5.747, 9.278, 8.391], [8.236, 1.999, 10.002], [2.301, 3.193, 11.839], [7.364, 8.308, 6.169], [6.075, 1.296, 12.112], [2.105, 6.207, 7.74], [8.395, 0.149, 15.052], [8.967, 1.576, 5.903], [9.512, 1.614, 13.213], [4.511, 8.769, 7.446], [5.632, 8.906, 9.943], [7.072, 8.589, 7.753], [4.584, 9.181, 5.852], [6.854, 1.532, 10.689], [2.867, 0.484, 11.728], [1.116, 0.447, 8.202], [4.758, 2.216, 12.141], [8.209, 4.13, 6.594], [3.106, 8.949, 5.174], [9.458, 7.292, 12.789], [0.424, 4.921, 12.652], [8.668, 3.418, 10.681], [5.668, 10.233, 12.199], [8.014, 2.541, 6.825], [8.266, 6.064, 8.494], [8.476, 8.284, 11.951], [0.682, 6.831, 7.369], [0.907, 7.991, 6.29], [0.531, 10.175, 12.153], [5.679, 8.758, 11.564], [1.533, 2.036, 8.187], [9.656, 0.474, 12.071], [8.243, 2.182, 8.397], [1.522, 5.029, 10.146], [2.145, 10.183, 7.209], [6.48, 2.259, 6.418], [1.771, 9.945, 11.159], [10.131, 0.107, 7.639], [10.202, 5.732, 6.713], [6.949, 1.72, 13.39], [7.892, 6.78, 6.0], [8.597, 5.654, 6.944], [3.987, 2.076, 7.227], [8.492, 9.428, 5.762], [9.237, 5.735, 10.696], [1.755, 4.718, 11.748], [3.599, 6.561, 9.869], [9.415, 1.032, 10.557], [5.31, 1.259, 6.859], [0.48, 10.253, 5.203], [3.574, 1.989, 9.825], [3.064, 2.584, 8.425], [1.338, 10.332, 9.66], [4.446, 7.882, 12.075], [2.675, 5.5, 9.06], [3.22, 7.179, 11.336], [9.62, 5.711, 13.14], [3.322, 7.68, 20.499], [2.005, 10.086, 18.606], [1.637, 9.114, 22.715], [8.51, 9.723, 17.68], [7.025, 9.264, 19.107], [6.148, 3.394, 17.348], [8.636, 9.114, 22.714], [5.101, 6.904, 16.98], [3.743, 9.23, 19.207], [3.388, 8.788, 24.528], [3.383, 5.104, 20.911], [-0.001, 2.433, 20.828], [0.11, 10.084, 20.66], [1.633, 1.141, 22.514], [1.544, 6.688, 17.324], [-0.089, 5.47, 20.924], [8.663, 8.046, 19.645], [5.136, 3.862, 22.714], [7.816, 5.509, 16.584], [8.637, 3.866, 22.717], [4.943, 6.27, 20.465], [5.859, 10.16, 15.4], [3.386, 1.095, 24.468], [-0.114, 6.347, 24.478], [3.388, 10.227, 22.997], [3.213, 10.119, 14.901], [6.887, 6.346, 24.473], [1.638, 3.866, 22.712], [5.608, 7.874, 19.442], [6.892, 10.336, 20.855], [3.445, 0.215, 20.75], [5.43, 1.338, 20.463], [-0.111, 3.536, 24.527], [3.415, 7.52, 17.805], [5.136, 7.641, 24.104], [-0.114, 10.229, 22.998], [8.202, 3.428, 17.303], [6.885, 3.536, 24.529], [6.496, 8.32, 17.197], [-0.114, 8.789, 24.527], [8.634, 1.142, 22.517], [8.558, 4.447, 19.241], [1.736, 6.264, 20.384], [3.69, 3.694, 17.042], [4.58, 2.838, 19.237], [8.584, 2.693, 20.361], [8.656, 6.164, 20.336], [8.636, 7.642, 24.104], [8.638, 6.393, 22.52], [3.388, 6.346, 24.476], [5.136, 2.39, 24.103], [5.134, 1.141, 22.517], [-0.114, 1.096, 24.47], [1.368, 1.154, 20.339], [6.885, 8.787, 24.528], [3.946, 9.857, 17.058], [5.134, 6.389, 22.52], [9.589, 5.636, 14.78], [8.637, 2.39, 24.103], [1.636, 7.643, 24.107], [-0.053, 0.942, 18.473], [6.826, 5.594, 20.892], [-0.113, 4.981, 23.004], [5.138, 9.112, 22.712], [3.388, 4.979, 23.002], [6.887, 1.095, 24.474], [-0.144, 9.325, 18.785], [6.887, 4.978, 23.002], [1.635, 6.393, 22.523], [1.637, 2.391, 24.1], [6.888, 10.229, 23.0], [3.386, 3.537, 24.527], [2.729, 5.928, 12.243], [4.554, 8.044, 15.377], [0.866, 7.66, 19.165], [8.048, 1.955, 18.643], [4.872, 3.745, 18.064], [10.0, 6.564, 17.023], [5.016, 5.264, 18.525], [8.314, 2.708, 15.457], [0.905, 8.882, 16.718], [2.084, 10.2, 16.542], [4.897, 5.381, 15.694], [6.748, 2.653, 21.03], [3.58, 4.552, 15.617], [1.352, 1.397, 16.468], [2.446, 5.584, 15.913], [5.382, -0.014, 18.916], [7.665, 9.366, 16.049], [8.401, 7.728, 15.446], [1.835, 2.408, 18.733], [0.733, 2.072, 17.731], [1.82, 5.353, 18.649], [4.48, 9.559, 15.59], [8.047, 4.761, 11.131], [6.692, 5.045, 10.691], [8.913, 6.372, 15.975], [-0.184, 3.203, 17.341], [3.354, 3.656, 14.499]]}, "notes_on_the_results": {"note": "This is one small cell. Its step scatters from cell to cell by 0.6 to 1.2 V, depending on the layer, so only the mean of many is a prediction. A state's shares are as the DFT code divides it among the atoms, and another division would give other shares. In 32 of the 112 cells in the mean, cutting 3 bonds or fewer would part the two films. The other 80 have a mean shift of −0.44 ± 0.11 V."}, "run_times": ["melt and quench of 2 cells with the learned potential PET-MAD, 64 runs (171 atoms): 2,286 to 6,537 s each on 4 vCPUs (AMD EPYC, Intel Xeon).", "r²SCAN relaxation, 127 runs (171 atoms): 95 to 1,172 s each on 16 vCPUs (AMD EPYC, Intel Xeon).", "HSE06 single point, 3 runs (171 atoms): 509 to 821 s each on 16 vCPUs (AMD EPYC, Intel Xeon)."]}